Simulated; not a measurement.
{"formula": "CaSnF6", "space_group": "P312", "property": "band gap under pressure", "method": {"name": "r²SCAN, from cells of slightly less and more volume with the shape and atoms relaxed, at 0 K", "program": "dft", "known_error": "In our tests of r²SCAN on nine mostly stiff crystals without moments, the gap's dE/d ln V was on average 1.0 eV from the measured one and its dE/dP 7 meV per GPa, though a soft crystal's error per GPa can be many times that."}, "notes": ["The slopes leave out spin–orbit coupling, which can change them.", "The remaining notes are on the crystal's structure and ground state.", "The gap of a halide in r²SCAN is typically 25 to 35% too narrow, by our tests."], "caution": "The crystal's structure or ground state is in some doubt; see the notes after the results.", "structure": {"cell": {"a": 5.251, "c": 5.105}, "sites": [["Ca", "1a", 0, 0, 0], ["Sn", "1d", "1/3", "2/3", 0.5], ["F", "6l", 0.037, 0.3576, 0.2713]], "relaxed_in": "r²SCAN", "starting_structure": "a calculated one from the Alexandria database"}, "values": {"gap_slope_with_pressure_meV_per_GPa": 48.6, "gap_slope_with_log_volume_eV": -1.44, "least_direct_gap_slope_with_log_volume_eV": -1.72, "hydrostatic_bulk_modulus_GPa": 29.7}, "ground_state": {"method": "r²SCAN", "program": "dft", "energy_above_hull_meV_per_atom": 7, "band_gap_eV": 6.57, "band_gap_with_spin_orbit_eV": 6.56, "magnetic_order": "none"}, "notes_on_the_results": {"notes": ["With 2% less and more volume (steps of 0.02 in ln V), and the shape and atoms relaxed, the pressure changes by +0.62 and −0.57 GPa, which is a bulk modulus of 29.7 GPa. Each 1% of volume changes a by 0.51% and c by −0.02%.", "The r²SCAN gap changes by +27 meV when squeezed and by −31 meV when stretched, so dE/d ln V is −1.44 eV and dE/dP is 48.6 meV per GPa.", "The least direct gap changes by +32 meV when squeezed and by −37 meV when stretched, so its dE/d ln V is −1.72 eV and its dE/dP is 57.7 meV per GPa.", "The remaining notes are on the crystal's structure and ground state.", "The crystal lies 7 meV per atom above another structure of this formula, one from the Materials Project in space group R-3."]}, "run_times": {"this_property": ["r²SCAN relaxation in a fixed cell, 5 runs (8 atoms, 392 k-points): from 6 s (1 step) to 12 s (4 steps) on 16 vCPUs, summing to 37 s.", "r²SCAN single point with band energies, 3 runs (8 atoms): from 7 s (96 k-points, bands at 39 k-points) to 8 s (81 k-points, bands at 39 k-points) on 4 vCPUs (Intel Xeon), summing to 23 s.", "Together these used 11 vCPU-minutes."]}}